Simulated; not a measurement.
{"formula": "BaVSeS2", "space_group": "Amm2", "property": "Bader charges", "method": {"name": "r²SCAN, with Bader's analysis of the density", "program": "our DFT code", "known_error": "In our tests on over 100 crystals, our DFT code's and VASP's mean charges of an element differed by 0.01 e in the median, and by about 0.3 e at most, in perchlorates, where our DFT code's match a calculation with all the electrons."}, "notes": ["A Bader charge is not an oxidation state: in a salt it's usually smaller, and in an alloy it also counts how the atoms share the space.", "Our own script averages the atoms' charges, and gives any maximum of the density on a bond between two like atoms of a non-metal or metalloid to those atoms.", "Electrons between the atoms, as in an electride, count as an atom's unless the density has a maximum there.", "The remaining notes are on the crystal's structure and ground state.", "Without a U, r²SCAN can turn an insulating sulfide or selenide with moments into a metal, as r²SCAN did GaV₄S₈ in our tests, though most such metals had no gap in HSE06 either.", "r²SCAN can give a metal moments that are too large, or that the real one lacks, and can choose the wrong order."], "values": {"mean_charges_e": {"Ba": 1.55, "V": 1.53, "Se": -0.97, "S": -1.06}, "mean_basin_volumes_Å3": {"Ba": 26.6, "V": 9.2, "Se": 28.8, "S": 26.4}}, "structure": {"cell": {"a": 5.875, "b": 6.757, "c": 11.827}, "sites": [["Ba", "2a", 0, 0, 0], ["Ba", "2b", 0.5, 0, 0.3307], ["V", "4c", 0.2562, 0, 0.6569], ["Se", "4d", 0, 0.2453, 0.2523], ["S", "2a", 0, 0, 0.5066], ["S", "2b", 0.5, 0, 0.8187], ["S", "4e", 0.5, 0.2432, 0.5788]], "relaxed_in": "r²SCAN", "starting_structure": "a calculated one from the Materials Project"}, "ground_state": {"method": "r²SCAN", "program": "our DFT code", "energy_above_hull_meV_per_atom": 54, "magnetic_order": "ferromagnetic"}, "run_times": {"this_property": ["Our DFT code, r²SCAN single point with Bader charges (10 atoms, 512 k-points, spin-polarised): 53 s on 16 vCPUs (AMD EPYC)."]}}